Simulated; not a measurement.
{"film": "amorphous InGaZnO₄ of low density (4.75 g/cm³)", "defect": "one added H", "series": "Added H atoms in amorphous InGaZnO₄ of low density (4.75 g/cm³), from site to site", "method": "Plane-wave PAW DFT in our DFT code, at the one k-point (¼, ¼, ¼) and at the film's own fixed lattice. r²SCAN found the structures, with the middle of a smooth cutoff at 330 eV in the searches and then at 540 eV. HSE06, DD-PBE0 and HISS are single points at those structures, at 510 eV. DD-PBE0 has 1/ε∞ = 0.337 of exact exchange, by the film's calculated ε∞, and HISS is a double range-separated hybrid. An even number of electrons was relaxed without spin, and then tested for a lower magnetic state in r²SCAN, but in the hybrids only at saddles with a narrow gap. \"HSE06, relaxed\" is no single point, but has each structure converged again in HSE06. At each charge DFT relaxed starting structures about the site, and for a full shell that stayed there a learned potential proposed more. The lowest form at the site was taken, which needn't be the lowest in the cell. Where hops were searched, it then settled, step by step, into any lower minimum that it reaches with its electrons kept, either over less than 0.2 eV or, if that minimum is no hop away, by a way no higher than its lowest hop. Values are for the settled form unless they say otherwise. H was searched throughout one sphere, of radius 3.5 Å about an O, so its forms lie at different places. At +1 it's a hydroxyl. At −1 it was searched as H⁻ on metal, and separately as a hydroxyl beside two electrons that metals trap within 4.2 Å of the H, and a level takes the lower of those in each method unless it says otherwise. That second search mostly began by drawing two metals together as the O between them made way. It had no learned potential, hops or settling, so how fast its form arises is unknown, and charge 0 wasn't started from it. A formation energy has the Fermi level at the conduction edge, counts O from ½O₂ and H from ½H₂ at rest, and has Kumagai and Oba's correction for a charge's images. A level (q/q′) is the Fermi level at which those charges tie. Levels are counted from the same method's conduction edge in the perfect cell, with its atoms at rest, so a negative one is in the gap and a positive one in the band. That edge is at Γ, from a 2×2×2 mesh. Electrons that spread over more than a quarter of the atoms are the band's, and give no value. Atoms' shares and charges, lengths and harmonic wavenumbers are r²SCAN's. A free energy adds the ideal gas and three modes for each atom that comes or goes, and no other change in the film's vibrations or edges. To see whether the glass itself had relaxed, each full shell's form was undone, with any missing O put back in the best of up to 25 holes. A form one hop away wasn't, and may include such a gain. It's the end of one of the lowest few hops, and others may end lower. In, Ga and Zn count as bonded to O within 2.65, 2.35 and 2.5 Å, and to H within 2.45, 2.2 and 2.25. A bond to O is broken or made if it passes that by 0.15 Å on both sides. Coordinates are in Å from the O, the vacant site, the H or the middle of two H.", "film's_making": "The film is modelled by 8 cubic, periodic and stoichiometric cells of 168 atoms, with no surface and no hydrogen of their own. A learned potential cooled each from a melt, at 10 K/ps from 1,900 to 700 K, in a swollen box that it then released, which left it less dense, with wider voids. r²SCAN relaxed the cells to zero pressure, though a cube keeps a shear stress of about 1 GPa, and aged them: it put a vacancy (neutral, and +2) or a proton at each O, or a hydride beside each metal atom, relaxed, undid that and relaxed again, and kept any form that was over 0.04 eV lower with no O–O or metal–metal bond. A wider search can still find lower ones. A sputtered or ALD film isn't made so, and its structure may differ.", "known_errors": "At 34 sites r²SCAN's search was repeated with twice the effort and another seed. Of their 60 forms, 49 kept their energy within 0.05 eV. Seven came out lower, by up to 0.4 eV (about 30% of r²SCAN's gap), and four higher, by up to 0.75. Forms in five compositions were relaxed again in cells eight times as large, in r²SCAN at the lower cutoff and with no new search. Some bare vacancies then gave their electrons to the band, and fell by 0.4 to 1.5 eV (30% of r²SCAN's gap or more), so the small cell can hold forms that a film wouldn't. They were all three neutral ones whose filled level lay within 0.3 eV of the conduction edge, three of 13 from there to 0.7, and seven of nine at +1 within 0.6, but none of 13 deeper forms. With electrons kept at the defect, 39 levels moved by 0.05 eV (root mean square; 4% of that gap), and 81 formation energies by 0.06, but 20 others, in which more than five atoms move over 0.5 Å, by 0.18 (15%). At the same structures, 16 r²SCAN levels differed in VASP by 0.04 eV, and 40 formation energies by 0.07 (root mean squares; 3 and 5% of the gap). From each method's conduction edge, 29 levels lay on average 0.57 eV higher in r²SCAN than in the RPA with G₀W₀'s edge, and 0.40 higher in HSE06 (19 and 14% of G₀W₀'s gap). DD-PBE0's and HISS's differed from the RPA's by 2 and 5% of it (root mean squares), though their gaps are 17% wider. Those tests were made before the hydroxyl was searched at −1. With about twice the starts its energy stayed within 0.05 eV at 17 of 24 sites, fell at six, by up to 0.3 eV (about 25% of r²SCAN's gap), and rose at one, by 0.4. A site then also starts from the whole cell's other minima, which lowered about one in eight, by a median of 0.3 eV and up to 1.2. Others may be missed by as much. In cells eight times as large, 20 forms with two electrons trapped beside one H were relaxed again too. Five of the nine whose filled level lay over r²SCAN's conduction edge or within 0.3 eV of it gave them to the band, but none of 11 deeper ones. With their electrons kept, their levels moved by 0.05 eV (root mean square; 3% of r²SCAN's gap). With the hydroxyl, 13 r²SCAN levels differed in VASP by 0.02 eV (2% of the gap), and 11 lay on average 0.57 eV over the RPA's, HSE06's 0.36 over, DD-PBE0's 0.04 under and HISS's 0.06 over (19, 12, 1 and 2% of G₀W₀'s gap). The correction for images puts its whole charge at the H, which by a model of two point charges lowers its level by about 0.02 eV.", "lab_check": "We found no measured thermodynamic level or formation energy of this defect in an amorphous film, so those and their trends with composition are unchecked. r²SCAN and HSE06 make H a shallow donor in crystalline ZnO, In₂O₃ and β-Ga₂O₃, as H or muonium is observed to be, while DD-PBE0 and HISS put its (+1/−1) level 0.3 eV under β-Ga₂O₃'s conduction edge. In dense amorphous InGaZnO₄ each method makes the lowest H⁺ stabler than the lowest H⁻ up to the conduction edge, in all eight cells, and in HSE06 no neutral atom was stable at any of 58 sites, as measured carriers and muons imply. A hydroxyl beside two trapped electrons, which was searched after that check, is stabler than the cell's lowest H⁺ at the edge in one of them in DD-PBE0 and HISS, and in none in r²SCAN or HSE06. With no bar set, H⁻'s filled level there (at the 50 or so sites where it stood out from the valence band) was on average 27% shallower in HSE06 than a measured state that grows with H but may be OH's, and 3 to 6% deeper in HISS and DD-PBE0. Five of hydrogen's harmonic wavenumbers in crystalline ZnO and In₂O₃ were 5.3% from measured ones in r²SCAN (root mean square, with the stretches' anharmonicity taken out), which just misses our bar of 5%. HSE06's gap of amorphous InGaZnO₄ is 21% under measured ones, and DD-PBE0's and HISS's are 8 to 9% over.", "cell": {"atoms": "In24 Ga24 Zn24 O96", "side_Å": 13.77, "film's_density_g/cm³": 4.75}, "site": "cell 5, site 103, an O that was chosen at random, apart from its cell's others", "cell's_gap_eV": {"r²SCAN": 1.6, "HSE06": 2.72, "DD-PBE0": 4.27, "HISS": 3.61, "HSE06, relaxed": 2.77}, "calculated_static_permittivity_in_the_correction": 8.0, "charges": [{"charge": "+1", "starting_structures": "61, of which 12 went to another place or bonding", "hydrogen_is": "a hydroxyl", "hydrogen": [{"nearest_O_Å": 0.993, "next_O_Å": 1.84, "between_those_O_Å": 2.8, "nearest_O's_metals": "Zn at 2.01 Å (4 O), Ga at 2.15 Å (5 O), In at 2.30 Å (5 O)", "Bader_charge_e": 0.61}], "from_the_chosen_site_Å": 3.03, "film's_change": {"furthest_move": "Zn by 0.71 Å", "move_over_0.5_Å": "1 Zn", "bonds_broken": "1 Zn–O", "bonds_made": "1 Zn–O"}, "atoms_within_3.5_Å_xyz": "H 0.00 0.00 0.00; O 0.42 -0.82 -0.37; O -1.26 1.26 0.45; Zn 0.13 -0.74 -2.35; Ga -0.80 -2.38 0.46; Zn -1.17 0.50 2.25; In 2.58 -0.49 0.35; O -0.62 -1.46 2.16; O 1.79 0.61 1.91; In -2.67 0.40 -0.79; O -2.51 -1.69 -0.01; O -1.88 -0.82 -2.42; Zn -1.14 3.17 0.54", "H's_wavenumbers_cm⁻¹": [3219, 1095, 1027], "formation_energy_eV": {"r²SCAN": -0.39, "HSE06": -0.2, "DD-PBE0": 0.42, "HISS": 0.12, "HSE06, relaxed": -0.17}, "of_which_the_images'_correction_in_r²SCAN_eV": 0.16, "a_lower_form_one_hop_away": {"hop": "the proton moves to another O", "barrier_in_r²SCAN_eV": 1.17, "formation_energy_eV": {"r²SCAN": -0.54, "HSE06": -0.36, "DD-PBE0": 0.25, "HISS": -0.07, "HSE06, relaxed": -0.32}}, "to_add_for_a_free_energy_eV": {"for its H, against 0.05 bar of H₂": {"100 °C": 0.45, "250 °C": 0.58}}}, {"charge": "0", "searched_without": "any start from the hydroxyl beside trapped electrons, which with one electron may be a form too, and the lowest", "starting_structures": "2, of which 2 gave electrons to the conduction band", "no_form": "r²SCAN found none here, and the hybrids weren't tried."}, {"charge": "−1", "searched_as": "H⁻ on metal", "starting_structures": "43, of which 12 went to another place or bonding and 11 gave electrons to the conduction band", "hydrogen_is": "H on metal", "hydrogen": [{"nearest_O_Å": 2.492, "its_metals": "Ga at 1.71 Å (4 O), In at 2.03 Å (5 O), In at 2.40 Å (5 O)", "Bader_charge_e": -0.5}], "from_the_chosen_site_Å": 3.19, "film's_change": {"furthest_move": "O by 0.34 Å"}, "atoms_within_3.5_Å_xyz": "H 0.00 0.00 0.00; Ga 1.57 0.16 0.67; In -1.26 1.17 1.08; In -1.52 0.27 -1.83; O 1.55 -1.62 1.09; O -0.90 2.17 -0.86; O 2.20 0.61 -1.09; O 0.72 1.41 2.08; O -2.67 0.13 -0.10; O -1.24 -0.39 2.47; O -1.58 -2.02 -1.62; O 0.08 0.38 -3.17; In -0.07 -2.39 2.16; O 1.61 -2.02 -2.07; Ga 1.89 -0.22 -2.81", "H's_wavenumbers_cm⁻¹": [1456, 1010, 809], "highest_filled_Kohn–Sham_level_with_over_8%_on_H,_where_near_or_over_the_valence_edge_eV": {"r²SCAN": -1.25, "HSE06": -2.14, "DD-PBE0": -3.6, "HISS": -2.91, "HSE06, relaxed": -2.15}, "formation_energy_eV": {"r²SCAN": 1.03, "HSE06": 0.88, "DD-PBE0": 0.25, "HISS": 0.58, "HSE06, relaxed": 0.86}, "of_which_the_images'_correction_in_r²SCAN_eV": 0.18, "to_add_for_a_free_energy_eV": {"for its H, against 0.05 bar of H₂": {"100 °C": 0.32, "250 °C": 0.44}}}, {"charge": "−1", "searched_as": "a hydroxyl beside two trapped electrons", "starting_structures": "96, of which 26 went to another place or bonding, 12 trapped their charge elsewhere in the film and 36 gave electrons to the conduction band, but the structure given came from the searches for H⁻ and its hops", "hydrogen_is": "a hydroxyl", "hydrogen": [{"nearest_O_Å": 1.009, "next_O_Å": 1.58, "between_those_O_Å": 2.57, "nearest_O's_metals": "Ga at 1.85 Å (4 O), In at 2.40 Å (5 O), In at 2.46 Å (5 O)", "Bader_charge_e": 0.62}], "trapped_electrons": {"of_the_highest_filled_level": "Ga with 3 O has 22% (and gains 0.70 e), In with 5 O has 13% (and gains 0.35 e)", "closest_of_those_metals": "Ga–In at 2.62 Å, against 3.29 in the perfect film"}, "from_the_chosen_site_Å": 3.02, "film's_change": {"furthest_move": "O by 1.14 Å", "move_over_0.5_Å": "1 O and 1 Ga", "bonds_broken": "1 Ga–O"}, "atoms_within_3.5_Å_xyz": "H 0.00 0.00 0.00; O -0.76 -0.50 0.43; O 1.15 0.52 -0.96; Ga -1.97 0.63 1.25; Zn 2.43 -0.33 0.23; In 0.11 -0.43 -2.50; O -2.01 -0.32 -2.17; Zn 1.49 2.39 -1.01; In -1.23 -2.71 -0.40; O 0.33 -2.50 -1.73; In -0.64 -1.59 2.63; O 2.57 0.81 1.89; O -1.41 2.35 1.84; O 2.47 -2.36 0.25", "H's_wavenumbers_cm⁻¹": [2815, 1192, 984], "trapped_electrons'_Kohn–Sham_level_eV": {"r²SCAN": -0.14, "HSE06": -0.7, "DD-PBE0": -1.98, "HISS": -1.18, "HSE06, relaxed": -0.81}, "formation_energy_eV": {"r²SCAN": 0.95, "HSE06": 0.74, "DD-PBE0": 0.17, "HISS": 0.54, "HSE06, relaxed": 0.71}, "of_which_the_images'_correction_in_r²SCAN_eV": 0.15, "to_add_for_a_free_energy_eV": {"for its H, against 0.05 bar of H₂": {"100 °C": 0.43}}, "relaxed_at_+1,_in_r²SCAN_at_the_lower_cutoff": {"over_the_form_given_at_+1_eV": 0.19, "film's_furthest_atom_from_its_first_place_Å": 0.43}}], "level_(+1/−1)_from_the_conduction_edge_eV": {"r²SCAN": 0.67, "HSE06": 0.47, "DD-PBE0": -0.12, "HISS": 0.21, "HSE06, relaxed": 0.44}, "that_level_with_each_form_at_−1_eV": {"searched as H⁻ on metal": {"r²SCAN": 0.71, "HSE06": 0.54, "DD-PBE0": -0.08, "HISS": 0.23, "HSE06, relaxed": 0.51}, "searched as a hydroxyl beside two trapped electrons": {"r²SCAN": 0.67, "HSE06": 0.47, "DD-PBE0": -0.12, "HISS": 0.21, "HSE06, relaxed": 0.44}}, "that_level_with_the_lower_forms_one_hop_away_eV": {"r²SCAN": 0.74, "HSE06": 0.55, "DD-PBE0": -0.04, "HISS": 0.31, "HSE06, relaxed": 0.51}, "stable_charge_at_the_conduction_edge,_before_any_hop": {"r²SCAN": "+1", "HSE06": "+1", "DD-PBE0": "−1", "HISS": "+1", "HSE06, relaxed": "+1"}, "those_methods_agree_on_it": false, "notes": ["In the second form at −1, in r²SCAN, the highest filled level lies over the conduction edge or within 0.3 eV of it, so in a larger cell the band may take its electrons.", "In the second form at −1, a start whose charge was trapped further off, and so doesn't count as this defect's, lay 0.6 eV lower in the search."], "note_on_the_runs": "A run of rough relaxations has up to four, with the time of all and the steps of the longest.", "run_times": ["rough r²SCAN relaxations of a search, in our DFT code, 33 runs (168 to 169 atoms): 52 to 621 s each on 8 vCPUs (AMD EPYC).", "relaxations with a learned potential, and not DFT, 2 runs (169 atoms): 3 to 6 s each on one shared H100.", "r²SCAN relaxation and single point, in our DFT code, 4 runs (168 to 169 atoms): 241 to 328 s each on 8 vCPUs (AMD EPYC).", "single points in HSE06, DD-PBE0, HISS, with the search for lower states, in our DFT code, 4 runs (168 to 169 atoms): 42 to 53 s each on one H200.", "HSE06 relaxation and single point, in our DFT code, 4 runs (168 to 169 atoms): 23 to 31 s each on one H200.", "r²SCAN force constants by finite differences, in our DFT code, 3 runs (169 atoms): 322 to 749 s each on 8 vCPUs (AMD EPYC, Intel Xeon).", "the molecule H₂ in each method, in our DFT code (2 atoms): 55 s on one H200.", "rough r²SCAN relaxations of a search, in our DFT code, 26 runs (168 to 169 atoms): 418 to 2,857 s each on 4 vCPUs (AMD EPYC, Intel Xeon).", "single points in r²SCAN, HSE06, DD-PBE0, HISS, with the search for lower states, in our DFT code (168 atoms): 198 s on one H200.", "single points in HSE06, with the search for lower states, in our DFT code (168 atoms): 40 s on one H200."]}